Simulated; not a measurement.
{"formula": "Cs2LiNpCl6", "space_group": "Fm-3m", "property": "Mössbauer parameters", "of": {"nucleus": "237Np"}, "method": {"name": "r²SCAN", "program": "dft", "known_error": "In our tests its isomer shifts missed 6 measured ones by 6 mm/s on average, of a range of 92."}, "notes": ["The parameters are for atoms at rest. They are calculated with harder PAW data than usual. Velocities are for the γ ray of 59.54 keV. They are calculated without the U, on the structure and in the magnetic order that r²SCAN+U gave. The coupling is eQVzz, for the ground level's tabulated quadrupole moment Q of +3886 mb (Stone, IAEA, INDC(NDS)-0833, 2021).", "The isomer shift is against NpAl₂, from the density at the nucleus by a straight line that is fitted to the measured shifts of 6 sites. So few sites, of which only one is in a metal, make the known error itself unsure. The one of Np(VI) was missed by 16 mm/s when it was left out of the fit. We haven't compared this nucleus's calculated couplings with measured ones.", "Spin–orbit coupling is left out, which can move the gradients at and beside Np. In our tests it moved some heavy elements' by next to nothing, and Bi's in Bi₂Se₃ by over half.", "The gradients are those of the magnetic state, whose order, uneven filling of the orbitals or slight distortion can give a site a gradient or an asymmetry that the structure's symmetry forbids.", "The remaining notes are on the crystal's structure and ground state.", "The ground state's moments on neptunium are the spins alone, without the orbital moments that spin–orbit coupling brings. The real moments on neptunium, and their order, may be quite different, or they may vanish.", "With spin–orbit coupling a gap in r²SCAN+U is usually too narrow, so it needn't be nearer the real one than the gap without.", "r²SCAN+U can choose the wrong magnetic order, or give one to a crystal that really has none."], "caution": "The crystal's structure or ground state is in some doubt; see the notes after the results.", "structure": {"cell": {"a": 10.668}, "sites": [["Cs", "8c", 0.25, 0.25, 0.25], ["Li", "4a", 0, 0, 0], ["Np", "4b", 0.5, 0.5, 0.5], ["Cl", "24e", 0.2434, 0, 0]], "relaxed_in": "r²SCAN+U (U = 1 eV on Np)", "starting_structure": "a calculated one from the Alexandria database"}, "values": {"sites": {"Np": {"isomer_shift_mm_per_s": 29, "quadrupole_coupling_mm_per_s": null}}}, "ground_state": {"method": "r²SCAN+U", "program": "dft", "energy_above_hull_meV_per_atom": 3, "magnetic_order": "ferromagnetic", "kind_of_order_is_decided_in_this_method": false}, "notes_on_the_results": {"notes": ["At Np the calculation gives a quadrupole coupling eQVzz of −13.19 mm/s, from Vzz = −6.74 along ⟨111⟩ and η = 0, with Vzz in 10²¹ V/m².", "No quadrupole coupling is given as a value, since the f shell may be partly filled, and this calculation can't be relied on for which of its orbitals are filled.", "No hyperfine field is given, since at Np it usually comes mostly from the 5f electrons' orbital moment, which needs spin–orbit coupling.", "The structure's symmetry would allow no gradient at Np, but the ordered orbitals break that symmetry.", "The remaining notes are on the crystal's structure and ground state.", "The magnetic order is undecided, since the lowest states are too close to rank with confidence. The spins lie 7.5 Å or more apart and hardly couple, so they would be paramagnetic at all but the lowest temperatures.", "An order of the f orbitals strains the crystal by up to 0.6% and shifts atoms by up to 0.02 Å, which is averaged out in the structure that is given.", "The electrons with a U may settle in several states, and this is the lowest that a search found in this cell."]}, "run_times": {"this_property": ["r²SCAN single point, 2 runs (10 atoms, spin-polarised): 23 s (3×3×3 k-mesh) and 55 s (5×5×5 k-mesh) on 4 vCPUs (Intel Xeon).", "r²SCAN single point with electric field gradients (10 atoms, 5×5×5 k-mesh, spin-polarised, 800 eV cutoff): 2.7 min on 4 vCPUs (Intel Xeon).", "Together these used 16 vCPU-minutes."]}}